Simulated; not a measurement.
{"formula": "Rb2KTl3Br6", "space_group": "C2/m", "property": "spin–orbit splittings at the band edges", "method": {"name": "r²SCAN with spin–orbit coupling", "program": "dft", "known_error": "In our tests on 11 semiconductors with no atom heavier than tellurium, r²SCAN's split-off energies were typically 5% under the measured ones (in Carrier and Wei, arXiv:cond-mat/0403409), while its gaps are usually too narrow, and its spin splittings have had only one test against measurement (Sakano et al., arXiv:1205.3005)."}, "notes": ["The bands, and so the gap, were made self-consistent with spin–orbit coupling, with no atom moved.", "The crystal has an inversion, which with time reversal keeps every level twofold, so no band's spins are split.", "Coordinates of k are in the reciprocal axes of the conventional cell.", "The remaining notes are on the crystal's structure and ground state.", "Without spin–orbit coupling, the gap in r²SCAN+rVV10 of a halide of Tl or Pb is typically about 10% too narrow.", "With spin–orbit coupling a gap in r²SCAN+rVV10 is usually too narrow, so it needn't be nearer the real one than the gap without."], "values": {"r²SCAN_gap_without_the_coupling_eV": 3.69, "r²SCAN_gap_with_the_coupling_eV": 3.45, "valence_top_at": "zone-boundary point k = (1, 0, −0.5)", "conduction_bottom_at": "zone-boundary point k = (1, 0, −0.5)", "valence_spin_splitting_meV": 0, "valence_spin_splitting_coefficient_α_eV_Å": 0, "conduction_spin_splitting_meV": 0, "conduction_spin_splitting_coefficient_α_eV_Å": 0}, "structure": {"cell": {"a": 20.583, "b": 4.715, "c": 9.462, "beta": 103.29}, "sites": [["Rb", "4i", 0.3344, 0, 0.6693], ["K", "2a", 0, 0, 0], ["Tl", "2c", 0, 0, 0.5], ["Tl", "4i", 0.3325, 0, 0.1656], ["Br", "4i", 0.1629, 0, 0.0752], ["Br", "4i", 0.165, 0, 0.5856], ["Br", "4i", 0.4967, 0, 0.2439]], "relaxed_in": "r²SCAN+rVV10", "starting_structure": "a calculated one from the Alexandria database"}, "ground_state": {"method": "r²SCAN+rVV10", "program": "dft", "energy_above_hull_meV_per_atom": 23, "magnetic_order": "none"}, "notes_on_the_results": {"notes": ["Without the coupling, the valence edge at the zone-boundary point k = (1, 0, −0.5) has three levels within 126 meV. With it, the second pair of levels there lies 100 meV lower than the first, and the third 132 meV lower. The closest fit to one threefold level has a split-off energy of 17 meV. That doesn't count as a value, since unrelated levels can fit so small an energy by chance.", "Without the coupling, the conduction edge isn't a threefold level that lies clear of the other bands, so it gets no split-off energy."]}, "run_times": {"this_property": ["r²SCAN single point, 2 runs (12 atoms): 9 s (24 k-points) and 19 s (96 k-points) on 4 vCPUs (Intel Xeon).", "r²SCAN single point with band energies (12 atoms, 24 k-points, bands at 75 k-points): 12 s on 16 vCPUs (Intel Xeon).", "r²SCAN single point with band energies, 2 runs (12 atoms, 24 k-points): 12 s (bands at 33 k-points) and 13 s (bands at 18 k-points) on 4 vCPUs.", "r²SCAN+SOC single point with band energies (12 atoms, 24 k-points, with a search for the band edges over many further k-points): 15 s on 16 vCPUs (Intel Xeon).", "Together these used 11 vCPU-minutes."]}}